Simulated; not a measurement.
{"formula": "Ba2CaPt2", "space_group": "P4/mbm", "property": "plasma frequency and Fermi velocity", "method": {"name": "r²SCAN", "program": "The DFT code and BoltzTraP2 26.3.1", "known_error": "In our tests on 28 metals, its plasma frequencies missed the measured ones by 13% in the median and were mostly too high, most of all in the magnets Fe and FeSn, at 1.7 and 2.6 times the measured."}, "notes": ["BoltzTraP2 interpolated the bands from 8160 irreducible k-points. The sums over the Fermi surface are at 300 K, without spin–orbit coupling. The plasma frequency is Drude's, unscreened. All electrons are taken to have one mean free path λ, which isn't calculated. Correlations that make electrons heavier are left out."], "values": {"plasma_frequency_eV": 1.63, "rms_fermi_velocity_1e5_m_per_s": 3.75, "resistivity_times_mean_free_path_1e-16_ohm_m2": 76.5, "lowest_plasma_frequency_eV": 1.27, "highest_plasma_frequency_eV": 1.78, "resistivity_times_mean_free_path_along_best_axis_1e-16_ohm_m2": 64.9, "resistivity_times_mean_free_path_along_worst_axis_1e-16_ohm_m2": 119}, "structure": {"cell": {"a": 8.336, "c": 4.399}, "sites": [["Ba", "4g", 0.1513, 0.6513, 0], ["Ca", "2b", 0, 0, 0.5], ["Pt", "4h", 0.3432, 0.8432, 0.5]], "relaxed_in": "r²SCAN", "starting_structure": "a calculated one from the Alexandria database"}, "ground_state": {"method": "r²SCAN", "program": "dft", "energy_above_hull_meV_per_atom": 81, "magnetic_order": "none"}, "notes_on_the_results": {"notes": ["The plasma frequency is 1.78 eV in the ab plane and 1.27 along c, with a root mean square of 1.63. On their own k-mesh, these sums have 0.22 states per eV and atom at the Fermi level.", "The resistivity times λ is 64.9 × 10⁻¹⁶ Ω m² in the ab plane and 119 along c, with a harmonic mean of 76.5."]}, "run_times": {"this_property": ["r²SCAN single point with band energies (10 atoms, 160 k-points, bands at 36 k-points): 12 s on 4 vCPUs (AMD EPYC).", "r²SCAN single point with band energies, 19 runs (10 atoms, 160 k-points): from 7 s (bands at 190 k-points) to 83 s (bands at 1,360 k-points) on 16 vCPUs, summing to 12 min.", "BoltzTraP2, band interpolation and Boltzmann transport, 6 runs (10 atoms, 4 bands): from 2 s (36 irreducible k-points) to 67 s (3,024 irreducible k-points) on 4 vCPUs (Intel Xeon), summing to 87 s.", "BoltzTraP2, band interpolation and Boltzmann transport (10 atoms, 4 bands, 8,160 irreducible k-points): 5.1 min on 32 vCPUs (Intel Xeon).", "Together these used 6.1 vCPU-hours."]}}